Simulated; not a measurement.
{"formula": "Y2Pd3AlGe4", "space_group": "P-4m2", "property": "Bader charges", "method": {"name": "r²SCAN, with Bader's analysis of the density", "program": "our DFT code", "known_error": "In our tests on over 100 crystals, our DFT code's and VASP's mean charges of an element differed by 0.01 e in the median, and by about 0.3 e at most, in perchlorates, where our DFT code's match a calculation with all the electrons."}, "notes": ["Sites are numbered by element in the order of the structure's list, and are given only where an element's atoms differ by 0.05 e or more.", "A Bader charge is not an oxidation state: in a salt it's usually smaller, and in an alloy it also counts how the atoms share the space.", "Our own script averages the atoms' charges, and gives any maximum of the density on a bond between two like atoms of a non-metal or metalloid to those atoms.", "Electrons between the atoms, as in an electride, count as an atom's unless the density has a maximum there."], "structure": {"cell": {"a": 4.019, "c": 11.29}, "sites": [["Y", "2g", 0, 0.5, 0.2459], ["Pd", "1a", 0, 0, 0], ["Pd", "2g", 0, 0.5, 0.6407], ["Al", "1b", 0.5, 0.5, 0], ["Ge", "1c", 0.5, 0.5, 0.5], ["Ge", "1d", 0, 0, 0.5], ["Ge", "2g", 0, 0.5, 0.8563]], "relaxed_in": "r²SCAN", "starting_structure": "a calculated one from the Alexandria database"}, "values": {"mean_charges_e": {"Y": 1.76, "Pd": -0.97, "Al": 1.72, "Ge": -0.58}, "charges_of_unlike_sites_e": {"Ge1": 0.05, "Ge2": 0.05, "Ge3": -1.21}, "mean_basin_volumes_Å3": {"Y": 15.7, "Pd": 21.0, "Al": 8.2, "Ge": 20.0}}, "ground_state": {"method": "r²SCAN", "program": "our DFT code", "energy_above_hull_meV_per_atom": 52, "magnetic_order": "none"}, "run_times": {"this_property": ["Our DFT code, r²SCAN single point with Bader charges (10 atoms, 432 k-points): 35 s on 4 vCPUs (AMD EPYC)."]}}